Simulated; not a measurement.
{"formula": "MoCoP", "space_group": "Pnma", "property": "phonon-limited electrical resistivity", "method": {"name": "An attempt at harmonic phonons and their coupling to each spin's electrons by linear response in PBEsol, without spin–orbit coupling", "program": "dft", "known_error": "It leaves out magnons and disorder of the spins, and in our tests it gave 0.24 to 0.79 times the measured resistivities of seven magnets that are ordered at 300 K, and Fe's current a polarisation of 21%, against 77% measured in a film (arXiv:2412.20531)."}, "notes": ["It's in PBEsol since we don't run r²SCAN's linear response on magnets."], "caution": "The crystal's structure or ground state is in some doubt; see the notes after the results.", "structure": {"cell": {"a": 5.791, "b": 3.71, "c": 6.676}, "sites": [["Mo", "4c", 0.0315, 0.25, 0.1694], ["Co", "4c", 0.1396, 0.25, 0.5668], ["P", "4c", 0.2674, 0.25, 0.8808]], "relaxed_in": "r²SCAN", "starting_structure": "a calculated one from the Materials Project"}, "values": {"resistivity_300K_microohm_cm": null}, "ground_state": {"method": "r²SCAN", "program": "dft", "energy_above_hull_meV_per_atom": 0, "magnetic_order": "ferromagnetic", "kind_of_order_is_decided_in_this_method": false}, "notes_on_the_results": {"notes": ["No value is given. PBEsol loses its moments, so the response would be of another state than the ground state's. Either state may be the real one.", "The remaining notes are on the crystal's structure and ground state.", "The magnetic order is undecided, since the lowest states are too close to rank with confidence. DFT often gives a metal weak moments that the real one lacks, so this one's may not be real."]}, "run_times": {"this_property": ["PBEsol single point, 2 runs (12 atoms): 10 s (72 k-points, spin-polarised) and 11 s (616 k-points) on 4 vCPUs (AMD EPYC).", "PBEsol single point (12 atoms, 616 k-points, spin-polarised): 11 s on 16 vCPUs (AMD EPYC).", "PBEsol relaxation (12 atoms, 280 k-points, 6 steps): 9 s on 16 vCPUs (AMD EPYC).", "Together these used 6.7 vCPU-minutes."]}}